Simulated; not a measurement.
{"formula": "Tl2SnTeSe5", "space_group": "Cmc2_1", "property": "Bader charges", "method": {"name": "r²SCAN+rVV10, with Bader's analysis of the density", "program": "our DFT code", "known_error": "In our tests on over 100 crystals, our DFT code's and VASP's mean charges of an element differed by 0.01 e in the median, and by about 0.3 e at most, in perchlorates, where our DFT code's match a calculation with all the electrons."}, "notes": ["Sites are numbered by element in the order of the structure's list, and are given only where an element's atoms differ by 0.05 e or more.", "A Bader charge is not an oxidation state: in a salt it's usually smaller, and in an alloy it also counts how the atoms share the space.", "Our own script averages the atoms' charges, and gives any maximum of the density on a bond between two like atoms of a non-metal or metalloid to those atoms.", "The values leave out spin–orbit coupling.", "The remaining notes are on the crystal's structure and ground state.", "The ground state's band edges weren't searched for again with spin–orbit coupling, so its gap with that may be too wide. The ground state's two gaps alone don't show whether spin–orbit coupling has inverted the bands."], "caution": "The crystal's structure or ground state is in some doubt; see the notes after the results.", "values": {"mean_charges_e": {"Tl": 0.57, "Sn": 1.22, "Te": 0.83, "Se": -0.64}, "charges_of_unlike_sites_e": {"Se1": -0.67, "Se2": -0.53, "Se3": -0.66, "Se4": -0.59, "Se5": -0.74}, "mean_basin_volumes_Å3": {"Tl": 28.5, "Sn": 20.7, "Te": 24.1, "Se": 31.8}}, "structure": {"cell": {"a": 4.07, "b": 18.999, "c": 13.486}, "sites": [["Tl", "4a", 0, 0.1141, 0], ["Tl", "4a", 0, 0.1338, 0.369], ["Sn", "4a", 0, 0.4408, 0.2587], ["Te", "4a", 0, 0.2221, 0.656], ["Se", "4a", 0, 0.0404, 0.6402], ["Se", "4a", 0, 0.2878, 0.0211], ["Se", "4a", 0, 0.3126, 0.3169], ["Se", "4a", 0, 0.3516, 0.6833], ["Se", "4a", 0, 0.4865, 0.9112]], "relaxed_in": "r²SCAN+rVV10", "starting_structure": "a calculated one from the Alexandria database"}, "ground_state": {"method": "r²SCAN+rVV10", "program": "our DFT code", "energy_above_hull_meV_per_atom": 11, "magnetic_order": "none"}, "notes_on_the_results": {"notes": ["The remaining notes are on the crystal's structure and ground state.", "In r²SCAN+rVV10, a gap as narrow as this crystal's is often half the real one, or less."]}, "run_times": {"this_property": ["Our DFT code, r²SCAN+rVV10 single point with Bader charges (18 atoms, 80 k-points): 28 s on 16 vCPUs (Intel Xeon)."]}}